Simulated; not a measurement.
{"material": "amorphous Si₅₂N₂₅C₂₃ at 2.590 g/cm³", "nominal_atomic_percent": {"C": 23.0, "N": 25.0, "Si": 52.0}, "how_its_cells_were_made": "Learned potentials (NEPs) cooled 6 melts of about 100 atoms (starting temperature 3800 to 4300 K) at 8.7 to 140 K/ps, at the stated density. Of several coolings of each, the amorphous one of lowest energy was annealed by the learned potential PET-MAD. The amorphous ones were 1 from NEP89 and 5 from the NEP fitted to PBEsol. VASP, in r²SCAN+rVV10 without spin, then relaxed each glass's atoms at 0 K. Springs hindered gas molecules from forming while it was hot. The density is an input. So fast a quench leaves far more dangling bonds than a real film has, and the composition may really crystallise or unmix.", "cells": 6, "density": {"method": "It's an input.", "g_per_cm3": 2.59}, "pressure": {"method": "The static pressure at that density, in r²SCAN+rVV10 by our DFT code.", "known_error": "It was within 1.5 GPa of VASP's in 19 films. It depends on the quench, and isn't a prediction of a deposited film's stress.", "gpa": -9.3}, "thermal_conductivity": {"method": "Calculated by the harmonic theory of Allen and Feldman, in r²SCAN+rVV10 without spin, by our plane-wave PAW DFT code. That relaxed each cell's atoms again at its volume, to 0.003 eV/Å, and found its force constants by perturbation theory, at 500 eV and the k-point (¼, ¼, ¼). They were interpolated to 4×4×4 wavevectors, with the long-ranged forces of the Born charges. Those forces are left out in cell 6, where the filled and empty levels at that k-point, which may be a defect's, lie within 0.5 eV, and the levels there are smeared by 0.05 eV. A mode's diffusivity sums its couplings to the others by the heat flux, and we gave that sum's delta function a Gaussian's standard deviation of 1.5 to 1.7 meV, which is four spacings of the lower half of the modes. The modes have Bose–Einstein statistics, and the structure is frozen at every temperature. Anharmonicity, the long free paths of sound waves, any electrons' heat and a film's interfaces are left out.", "known_error": "It failed its check, and can read far too low. For 17 films of silicon nitride, silicon and carbon at room temperature, it gave a median 0.7 of the measured value, and 0.4 to 1.0 for eight in ten. It told them apart no better than one constant does. Hydrogenated silicon came out at a third of the measured value, and a bulk diamond-like carbon at under a tenth. Three carbon films read 0.8 to 1.5 at room temperature, and 0.4 to 0.9 at 100 K.", "numerical_tests": "In tests on ten networks' cells, more k-points moved the value at 300 K by 1% or less, and the Born charges' forces by up to 3%. Twice the atoms raised silicon's by 11%. VASP's force constants, with our own sum, agreed within about 1% in one cell.", "cautions": ["Some of these results are doubtful; see the notes after them."], "at_300_k_w_per_m_k": 1.14, "its_standard_error_over_the_cells": 0.02, "by_cell_at_300_k_w_per_m_k": {"1": 1.15, "2": 1.14, "3": 1.17, "4": 1.21, "5": 1.07, "6": 1.08}, "thermal_diffusivity_at_300_k_mm2_per_s": 0.591, "by_temperature_w_per_m_k": {"100 K": 0.473, "150 K": 0.733, "200 K": 0.918, "250 K": 1.05, "300 K": 1.14, "400 K": 1.25, "500 K": 1.32, "600 K": 1.36}, "notes_on_the_results": {"cautions": ["In cells 3 and 4, halving or doubling the Gaussian changes the value at 300 K by 10 to 12%.", "In every cell, halving or doubling the Gaussian changes the value at 100 K by 15 to 25%."]}}, "minimum_thermal_conductivity": {"method": "Cahill and Pohl's formula, for comparison, with the speeds of sound from Voigt's averages of VASP's r²SCAN+rVV10 elastic constants. For those a learned potential proposed how the ions follow a strain.", "known_error": "For 17 films, the value at 300 K was a median 0.75 of the measured one, and 0.55 to 1.5 for eight in ten. It told them apart no better than one constant does.", "longitudinal_and_transverse_speeds_km_per_s": [9.41, 5.88], "at_300_k_w_per_m_k": 1.5, "at_high_temperature_w_per_m_k": 2.1}, "thermodynamics": {"method": "Our harmonic sums over the same r²SCAN+rVV10 modes of our DFT code, at constant volume.", "known_error": "They weren't checked against measurements. They leave out anharmonicity, expansion, the glass transition and the configurational entropy.", "heat_capacity_j_per_g_k": {"100 K": 0.187, "150 K": 0.357, "200 K": 0.511, "250 K": 0.64, "300 K": 0.744, "400 K": 0.889, "500 K": 0.978, "600 K": 1.04}, "vibrational_entropy_at_300_k_j_per_k_and_mole_of_atoms": 11.9, "zero_point_energy_mev_per_atom": 95.5}, "vibrations": {"method": "Our sums over the same harmonic r²SCAN+rVV10 modes and Allen–Feldman diffusivities of our DFT code, with the cells pooled. A participation ratio is 1 where all atoms share a mode's energy equally.", "known_error": "They weren't checked against measurements. In four cells of various glasses, VASP's wavenumbers agreed within about 5 cm⁻¹ (root mean square). So small a cell describes the lowest band poorly, and overstates a localised mode's participation ratio.", "columns": ["per cent of the modes", "their mean diffusivity in mm²/s", "per cent of the conductivity at 300 K", "their mean participation ratio at Γ", "per cent of the infrared intensity at Γ, by the Born charges of cells 1, 2, 3, 4 and 5"], "by_wavenumber_per_cm": {"0 to 100": [1.0, 3.324, 8.9, 0.08, 0.2], "100 to 200": [8.0, 1.111, 23.1, 0.36, 0.8], "200 to 300": [14.6, 0.734, 25.9, 0.46, 1.5], "300 to 400": [16.1, 0.595, 20.8, 0.46, 2.7], "400 to 500": [12.2, 0.454, 10.4, 0.45, 4.2], "500 to 600": [11.1, 0.296, 5.2, 0.37, 7.6], "600 to 700": [10.3, 0.169, 2.3, 0.23, 19.9], "700 to 800": [10.6, 0.158, 1.7, 0.19, 30.4], "800 to 900": [9.0, 0.17, 1.2, 0.16, 20.5], "900 to 1000": [5.0, 0.145, 0.5, 0.1, 9.3], "1000 to 1100": [1.5, 0.061, 0.0, 0.05, 2.1], "1100 to 1200": [0.4, 0.005, 0.0, 0.02, 0.7], "1200 to 1300": [0.1, 0.0, 0.0, 0.02, 0.0]}}, "dielectric_response": {"method": "Perturbation theory in r²SCAN+rVV10 by our DFT code, on a shifted 2×2×2 mesh, with the ions' part from the harmonic modes at Γ. One soft mode can dominate that part in a cell, so these are medians over cells 1, 2, 3, 4 and 5.", "known_error": "These weren't checked against measurements, and defect levels in a quenched cell's gap can inflate them. In 16 cells the electronic constant was a median 7% above that of a method in VASP, and the static one 11%.", "electronic_dielectric_constant": 7.8, "static_dielectric_constant": 13.1, "mean_born_charges_e": {"C": -2.58, "N": -2.91, "Si": 2.55}}, "run_times": ["r²SCAN+rVV10 relaxation, perturbation theory with a field and Allen–Feldman sums in our DFT code, 5 runs (96 to 104 atoms): 529 to 704 s each on 16 vCPUs (AMD EPYC).", "r²SCAN+rVV10 relaxation, perturbation theory and Allen–Feldman sums in our DFT code (104 atoms): 539 s on 16 vCPUs (AMD EPYC)."]}